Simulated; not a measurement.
{"formula": "Fe2CoPt6", "space_group": "Fmmm", "property": "orbital make-up of the electronic states", "method": {"name": "r²SCAN, with Löwdin's projections of the states", "program": "our DFT code", "known_error": "In our tests on 61 crystals, our DFT code and VASP agreed within 0.05 eV on a centre and 1 point on a share nine times in ten, but another choice of orbitals often changes a share by 10 to 60% of itself, and typically moves a centre by 0.1 eV, or by 0.3 for an early metal's d and 0.7 for a metal's p."}, "notes": ["Our DFT code projects the states on free atoms' orbitals, made orthogonal by Löwdin's method, and our own script averages over energy, so counts and shares are approximate.", "A shell's centre is the mean energy of the middle 80% of its filled states, over all its element's atoms, and its marks are the means around their 10% and 90% points. Its count includes its share of the bonds, so a formally empty shell has one too.", "Energies are from the Fermi level, and states are counted down to −12 eV. A shell may have gaps between its marks, so its centre is a mean and needn't be a level. Weight in a distant band can pull a mark far out, and the centre too.", "Densities of states are of both spins, and are converged to about 5%, except beside narrow peaks and in dips. Those at the Fermi level are averaged over about 0.1 eV, so beside a steep edge they take in its tail.", "The rest of the states lies in shells that aren't named, such as most elements' outer s, or in no orbital, as between the atoms. Most metals' empty p shells aren't projected on, so their neighbours' counts and shares take in part of that weight.", "These states are calculated without spin–orbit coupling, which would split Pt 5d.", "The remaining notes are on the crystal's structure and ground state.", "r²SCAN can give a metal moments that are too large, or that the real one lacks, and can choose the wrong order."], "values": {"filled_shells": {"Fe 3d": {"electrons_per_atom": 6.4, "centre_eV": -3.96, "lower_mark_eV": -6.0, "upper_mark_eV": -1.3}, "Co 3d": {"electrons_per_atom": 7.6, "centre_eV": -2.74, "lower_mark_eV": -5.2, "upper_mark_eV": -0.8}, "Pt 5d": {"electrons_per_atom": 9.0, "centre_eV": -3.55, "lower_mark_eV": -6.1, "upper_mark_eV": -1.1}}, "states_at_the_fermi_level_per_eV_per_atom": 0.45, "mean_states_per_eV_per_atom_in_ranges_from_the_fermi_level": {"−1.5 to 0 eV": 1.03, "−0.3 to 0 eV": 0.42, "0 to 0.3 eV": 0.53, "0 to 1.5 eV": 0.88}, "shares_at_the_fermi_level_percent": {"Pt 5d": 47, "Fe 3d": 22, "Co 3d": 10, "the rest": 21}, "states_at_the_fermi_level_per_eV_per_atom_of_its_element": {"Fe 3d": 0.45, "Co 3d": 0.42, "Pt 5d": 0.31}}, "structure": {"cell": {"a": 3.885, "b": 11.332, "c": 11.687}, "sites": [["Fe", "8i", 0, 0, 0.3411], ["Co", "4a", 0, 0, 0], ["Pt", "8h", 0, 0.3407, 0], ["Pt", "16m", 0, 0.1554, 0.1674]], "relaxed_in": "r²SCAN", "starting_structure": "a calculated one from the Alexandria database"}, "ground_state": {"method": "r²SCAN", "program": "our DFT code", "energy_above_hull_meV_per_atom": 0, "magnetic_order": "ferromagnetic"}, "notes_on_the_results": {"notes": ["Within 1.5 eV of the Fermi level the density of states, per eV and atom and averaged over about 0.1 eV, is highest (1.60) at −1.05 eV. Within 1.5 eV of the Fermi level it is lowest (0.40) at −0.25 eV."]}, "run_times": {"this_property": ["Our DFT code, r²SCAN single point with density of states (9 atoms, 10×10×10 k-mesh, 19×19×19 k-mesh for the density of states, spin-polarised): 2.8 min on 16 vCPUs (AMD EPYC)."]}}